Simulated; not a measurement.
{"formula": "ZnCr2O6", "space_group": "C2/m", "property": "lattice thermal conductivity", "of": {"temperature_K": 300}, "method": {"name": "the phonons' Boltzmann equation with three-phonon, four-phonon and isotope scattering but none by spins, and wave-like tunnelling between branches, on forces from r²SCAN+U", "program": "The DFT code, phono3py 4.13 and FourPhonon 1.3, with our own scripts for the force constants", "known_error": "In our test of r²SCAN near 300 K on 7 crystals with such strongly damped phonons, it was typically a factor of 1.4 from the measured value, and mostly too low. None of those was a metal or a magnet, or held hydrogen."}, "notes": ["The crystal is taken as perfectly ordered, and any mixing of its elements on one kind of site, as in a solid solution, would usually lower the conductivity, and greatly if their masses differ widely.", "The conductivity is a mean over directions, for the perfect lattice as it is at 0 K, whether or not that survives to this temperature.", "The force constants were fitted to the forces in 78 randomly displaced supercells, with Born charges found by perturbation theory with PBEsol+U, on the crystal as relaxed in that, with a U of 2.8 eV on Cr.", "The forces are those of the antiferromagnetic state that was calculated, at 0 K. Heat that the spins carry is left out, and so is their scattering of phonons. That scattering would lower the lattice's part, above all where the spins are disordered. In our test at 300 K, MnF₂, MnO and MnTe, and NiO and Fe₂O₃ with a U, came out at 0.7 to 1.4 times their measured conductivities, but Cr₂O₃ at 3.4 times.", "The strongest bonds set the cubic forces' share, which says little of a loosely held atom.", "The carriers' medians are weighted by the heat that each mode carries, and that of the free path needn't be the product of the other two. These medians follow whichever modes still carry the heat, so more scattering can raise them.", "Branches are counted from the lowest at each wavevector.", "The phonons' mesh has 1,050 wavevectors, and a listed mode's share of the heat is that of all its equivalent wavevectors together. The modes nearest Γ also stand for the longer waves that the mesh misses, so their shares, and those of the lowest frequencies, depend on the mesh. The four-phonon rates are sampled at random, so the lifetime and share of a mode that is scattered mostly that way can be far off.", "Tunnelling between branches is in the conductivity, and is left out of the shares of the heat and of the medians.", "An element's sites are numbered in the order in which the structure lists them.", "The heat capacity and the diffusivity too are the vibrations' alone.", "Wavevectors q are in the reciprocal axes of the conventional cell.", "The remaining notes are on the crystal's structure and ground state.", "r²SCAN+U can choose the wrong magnetic order, or give one to a crystal that really has none."], "caution": "Some of these results are doubtful; see the notes after them.", "values": {"conductivity_W_per_m_K": 2.0, "conductivity_by_axis_W_per_m_K": {"a": 1.6, "b": 2.2, "c": 2.3}, "principal_conductivities_W_per_m_K": [1.5, 2.2, 2.3], "isotopically_pure_conductivity_W_per_m_K": 2.0, "conductivity_in_100_nm_grains_W_per_m_K": 1.8, "conductivity_by_axis_within_one_100_nm_grain_W_per_m_K": {"a": 1.4, "b": 2.2, "c": 2.0}, "frequency_below_which_heat_is_carried_in_100_nm_grains_cm-1": {"50%": 109, "90%": 628}, "percent_of_heat_by_the_lowest_three_branches_in_100_nm_grains": 49, "lattice_thermal_diffusivity_mm2_per_s": 0.82, "isochoric_heat_capacity_MJ_per_m3_K": 2.45, "heat_carriers": {"median_free_path_nm": 2.2, "median_speed_km_per_s": 2.8, "median_lifetime_ps": 0.82, "percent_of_heat_capacity_that_carries_half_the_heat": 3.4}, "frequency_below_which_heat_is_carried_cm-1": {"50%": 87, "90%": 613}, "percent_of_heat_by_frequency_cm-1": {"0 to 100": 54, "100 to 200": 11, "200 to 300": 10, "300 to 400": 7, "400 to 500": 4, "500 to 600": 3, "600 to 700": 6, "700 to 800": 4, "over 800": 2}, "percent_of_heat_by_branch": {"1": 11, "2": 23, "3": 21, "4": 2, "5": 2, "6": 3, "7 to 27": 39}, "modes_that_carry_the_most_heat": [{"branch": 2, "at": "q = (1/5, 0, 0)", "equivalent_wavevectors": 2, "frequency_cm-1": 23, "speed_km_per_s": 3.6, "lifetime_ps": 26, "percent_of_heat": 3.0}, {"branch": 3, "at": "q = (0, 0, 1/7)", "equivalent_wavevectors": 2, "frequency_cm-1": 36, "speed_km_per_s": 4.9, "lifetime_ps": 13, "percent_of_heat": 3.0}, {"branch": 3, "at": "q = (1/5, 0, 0)", "equivalent_wavevectors": 2, "frequency_cm-1": 26, "speed_km_per_s": 4.5, "lifetime_ps": 17, "percent_of_heat": 2.9}, {"branch": 2, "at": "q = (0, 0, 1/7)", "equivalent_wavevectors": 2, "frequency_cm-1": 24, "speed_km_per_s": 3.2, "lifetime_ps": 27, "percent_of_heat": 2.5}, {"branch": 3, "at": "q = (1/5, 0, −1/7)", "equivalent_wavevectors": 2, "frequency_cm-1": 50, "speed_km_per_s": 5.4, "lifetime_ps": 5.3, "percent_of_heat": 1.3}, {"branch": 1, "at": "q = (1/5, 0, −1/7)", "equivalent_wavevectors": 2, "frequency_cm-1": 23, "speed_km_per_s": 2.6, "lifetime_ps": 20, "percent_of_heat": 1.2}, {"branch": 2, "at": "q = (1/5, 0, −1/7)", "equivalent_wavevectors": 2, "frequency_cm-1": 27, "speed_km_per_s": 2.9, "lifetime_ps": 14, "percent_of_heat": 1.0}, {"branch": 3, "at": "q = (1/5, 1/15, −1/7)", "equivalent_wavevectors": 4, "frequency_cm-1": 61, "speed_km_per_s": 5.1, "lifetime_ps": 2.7, "percent_of_heat": 1.0}], "heat_capacity_weighted_anharmonic_linewidth_percent_of_frequency": 7.7, "cubic_forces_at_classical_thermal_displacements_percent_of_harmonic": 15, "four_phonon_percent_of_heat_carrying_phonons_scattering": 17, "tunnelling_percent_of_conductivity": 24}, "structure": {"cell": {"a": 9.72, "b": 3.531, "c": 6.616, "beta": 101.97}, "sites": [["Zn", "2a", 0, 0, 0], ["Cr", "4i", 0.2409, 0, 0.679], ["O", "4i", 0.093, 0, 0.7484], ["O", "4i", 0.227, 0, 0.3866], ["O", "4i", 0.3802, 0, 0.8833]], "relaxed_in": "r²SCAN+U (U = 1 eV on Cr)", "starting_structure": "a calculated one from the Alexandria database"}, "ground_state": {"method": "r²SCAN+U", "program": "dft", "energy_above_hull_meV_per_atom": 122, "magnetic_order": "antiferromagnetic"}, "notes_on_the_results": {"notes": ["The direction of the lowest principal value lies 6° from the normal to b and c.", "The conductivity would be 19% higher without four-phonon scattering, and unchanged in the relaxation-time approximation.", "Our own correction for the longest sound waves, which phono3py's mesh samples poorly, gives 8% of the conductivity.", "The grains' walls are taken to scatter every phonon. The conductivity in grains includes 0.48 W/(m K) of tunnelling, which was calculated again with the walls' scattering added to the modes' widths. The values by axis within one grain include tunnelling.", "Tunnelling isn't calculated again for the mean values without four-phonon scattering and with one isotope of each element, but is held at 0.48 W/(m K).", "By the fitted force constants, the lowest optical mode at Γ is 102 cm⁻¹, moving the atoms mostly along b, with 73% of its kinetic energy on Zn, 16% on Cr and 11% on O; and the lowest mode of the waves that double the cell, at the zone-boundary point q = (1, 0, 0), is 48 cm⁻¹, moving the atoms mostly along b, with 57% of its kinetic energy on Cr and 43% on O (17% on O2 and 15% on O3). A mode can be low because its atoms are heavy, so these shares needn't show which atom is held most loosely.", "At 300 K its phonons are strongly damped. Heat then also shifts their frequencies, which is left out, and can change the value by a third or more.", "A separate calculation of its harmonic spectrum, by frozen waves, found no imaginary mode at its own wavevectors.", "The remaining notes are on the crystal's structure and ground state.", "In our tests on oxides of tetravalent or pentavalent Cr, so narrow a gap in r²SCAN with a U was typically a quarter of HSE06's. So it may be several times too narrow, though the only one that we could set against measurement was too wide."]}, "run_times": {"this_property": ["Drawing of randomly displaced supercells: 2 s on 4 vCPUs (AMD EPYC).", "r²SCAN+U single point, 82 runs (spin-polarised): from 27 s (54 atoms, 18 k-points) to 4.3 min (90 atoms, 18 k-points) on 16 vCPUs, summing to 2.1 h.", "PBEsol+U single point, 4 runs (18 atoms, spin-polarised): from 7 s (24 k-points, light settings) to 13 s (54 k-points) on 4 vCPUs (Intel Xeon), summing to 42 s.", "PBEsol+U single point (18 atoms, 192 k-points, spin-polarised): 26 s on 16 vCPUs (Intel Xeon).", "PBEsol+U search for the lowest filling of the orbitals, 2 runs (18 atoms, 15 k-points, spin-polarised, light settings): 6 to 7 s each on 4 vCPUs (Intel Xeon).", "PBEsol+U relaxation (18 atoms, 90 k-points, spin-polarised, 9 steps): 21 s on 16 vCPUs (Intel Xeon).", "PBEsol+U single point with band energies, 2 runs (18 atoms, 192 k-points, spin-polarised): 19 s (bands at 39 k-points) and 31 s (bands at 169 k-points) on 16 vCPUs (Intel Xeon).", "PBEsol+U DFPT permittivity and Born charges with their ground state (18 atoms, 120 k-points, further k-points of its own for the field's response, spin-polarised): 60 s on 16 vCPUs (Intel Xeon).", "phono3py and FourPhonon, phonon Boltzmann transport with three-phonon scattering and randomly sampled four-phonon processes, after a fit of force constants to given forces (9 atoms, 1,050 three-phonon q-points): 3.3 min on 16 vCPUs (AMD EPYC).", "Together these used 35 vCPU-hours."]}}